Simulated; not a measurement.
{"formula": "V2C", "space_group": "Pbcn", "property": "sound speeds, the Debye temperature, and rough estimates of the thermal conductivity", "method": {"name": "Christoffel's equation for sound, starting from the crystal as relaxed in RPBE", "program": "dft", "run_in": "RPBE", "by_quantity": ["Debye temperature, longitudinal speed of sound, transverse speed of sound: RPBE, from the elastic constants"], "in_general": "The elastic constants, from strained cells in the ground state's own method, give the speeds and the Debye temperature. Cahill's model gives the conductivity of a glass, and Slack's formula a rough one for the crystal, with no scattering calculated and the anharmonicity guessed from Poisson's ratio. In our test on 51 measured crystals, with r²SCAN's elastic constants, Slack's was typically off by a factor of 2.6, either way. The ground state's own program gives the stresses. Our own scripts fit the elastic constants to them, and apply the published formulas."}, "structure": {"cell": {"a": 4.576, "b": 5.765, "c": 5.059}, "sites": [["V", "8d", 0.2463, 0.118, 0.0767], ["C", "4c", 0, 0.3727, 0.25]], "relaxed_in": "RPBE", "starting_structure": "a measured one from the Crystallography Open Database"}, "values": {"longitudinal_sound_speed_of_a_polycrystal_in_km/s": 8.26, "shear_sound_speed_of_a_polycrystal_in_km/s": 4.52, "Debye_mean_of_the_sound_speeds_in_km/s": 5.04, "highest_sound_speed_in_any_direction_in_km/s": 8.46, "lowest_sound_speed_in_any_direction_in_km/s": 4.14, "acoustic_impedance_of_a_polycrystal_in_MRayl": 46.8, "Debye_temperature_from_the_elastic_constants_in_K": 672, "least_lattice_thermal_conductivity_at_300_K_by_Cahill's_model_in_W/(m_K)": 1.43, "lattice_thermal_conductivity_at_300_K_by_Slack's_formula_in_W/(m_K)": null}, "notes_on_the_results": {"notes": ["Sound, from the elastic constants by the DFT code's RPBE: in a polycrystal 8.26 km/s lengthwise and 4.52 in shear, from a bulk modulus of 232 GPa, a shear modulus of 116 GPa and a density of 5.67 g/cm³. Its acoustic impedance is 46.8 MRayl.", "The three waves' speeds in km/s are 8.27, 4.78 and 4.67 along a; 8.01, 4.78 and 4.34 along b; 8.40, 4.67 and 4.34 along c. Over all directions they range from 4.14 to 8.46.", "Debye temperature: 672 K, from a mean speed of 5.04 km/s, which is over the single crystal's directions and weights the slowest waves most.", "Cahill's model gives 1.43 W/(m K) at 300 K for the conductivity that its lattice would have as a glass, which is roughly the least that it could have.", "In RPBE it is a metal, whose electrons carry and scatter heat, so Slack's estimate is left out."]}, "run_times": {"this_calculation": ["RPBE relaxation in a fixed cell for the elastic constants, 6 runs (12 atoms, 2,520 k-points, 5 steps): 62 s to 2.5 min each on 16 vCPUs, summing to 9.8 min."]}}